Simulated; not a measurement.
{"material": "amorphous Sn₇₆Zn₁₄In₁₀ oxide", "family": "amorphous oxide semiconductors", "design": {"base": "Sn", "second": "In", "second_percent": 10, "third": "Zn", "third_percent": 14, "fourth": null, "fourth_percent": 0}, "nominal_atomic_percent": {"In": 3.56, "O": 64.41, "Sn": 27.05, "Zn": 4.98}, "method": "One cell of this glass, which learned potentials quenched from the melt and DFT then relaxed. One cell's values scatter about the glass's. Springs kept the hot anions from pairing. So fast a quench leaves more disorder than a real glass has, and the composition may really crystallise or unmix. VASP then calculated the cells in r²SCAN+rVV10 at one k-point, without spin. A cell counts as relaxed if no force is over 0.15 eV/Å. A learned potential proposes how the ions follow a strain or a field, and directions in which it slides are pinned. That can leave one cell's modulus a fifth too high. The moduli are Voigt's averages, an upper bound. Neighbours are counted within 1.32 times the cation's usual distance to its three nearest anions, and their means are over the cations. The mean bond length averages each kind of bond's median. The formation energy is from the elements' crystals and molecules, whose runs had their own cutoff and k-meshes, with no correction. The electrons' responses are plain r²SCAN's. ε∞ is from our DFT code, by perturbation theory on a 3×3×3 mesh, with the cells as VASP had relaxed them. The ions' part of κ is VASP's, with Born charges from a finite field at one k-point. The spectrum is VASP's, of independent electrons on a 3×3×3 mesh, with the empty bands raised by HSE06's shift. Tauc's line is fitted where α is 30,000 to 200,000 per cm, and no gap is given where it ends well below the cells' lowest transitions. The index is at 633 nm, from our DFT code's ε∞, with that spectrum's dispersion.", "check_against_measurements": {"summary": "Against measurements on dense films and bulk glasses of oxides and oxynitrides, this method's mean error, and its root-mean-square error in a change, were: density 1% low and 5% (45 cases); Young's modulus 18% low and 21% (29 cases); index 1% high and 3% (34 cases); dielectric constant κ 3% low and 37% (76 cases); Tauc gap 13% low and 23% (31 cases, and 1 with no value). Over amorphous materials of all sorts, they were 1% high and 2% for 50 bond lengths, and 1% high and 13% for 53 coordination numbers. No formation energy or thermal conductivity was compared. Those cases had ε∞ from VASP's finite field at one k-point, so the index and κ with our DFT code's ε∞ haven't been compared with measurements.", "properties": {"density": {"bar": "met", "least_change_taken_as_resolved": "12%"}, "Young's modulus": {"bar": "missed, with an error in a change of 21% (23% among films), against a bar of 11% and 64% for predicting no change", "least_change_taken_as_resolved": "26%"}, "refractive index": {"bar": "missed, with an error in a change of 4.1% among films, against a bar of 3.5% and 19% for predicting no change", "least_change_taken_as_resolved": "7%"}, "dielectric constant κ": {"bar": "missed, with an error in a change of 37% (45% among films), against a bar of 15% and 90% for predicting no change", "least_change_taken_as_resolved": "57%"}, "mean bond length": {"bar": "missed, with an error in a change of 2.7% among films, against a bar of 2% and 22% for predicting no change", "least_change_taken_as_resolved": "4%"}, "mean coordination number": {"bar": "missed, with an error in a change of 13% (15% among films), against a bar of 10% and 69% for predicting no change", "least_change_taken_as_resolved": "17%"}}}, "atoms_in_the_cell": {"In": 2, "O": 64, "Sn": 28, "Zn": 5}, "density_g_per_cm3": 6.788, "youngs_modulus_gpa": 139.245, "mean_coordination": 5.886, "mean_bond_length_angstrom": 2.08, "formation_energy_ev_per_atom": -1.734, "static_dielectric_constant": 16.997, "refractive_index": 2.206, "bulk_modulus_gpa": 120.48, "shear_modulus_gpa": 53.254, "electronic_dielectric_constant": 4.557, "hse06_gap_between_levels_at_gamma_ev": 1.901, "failures": [], "structure_from_the_learned_potential": {"cubic_cell_side_angstrom": 10.628, "positions_angstrom": {"In": [[9.389, 10.487, 6.376], [7.263, 4.403, 6.186]], "O": [[1.226, 2.872, 5.774], [6.331, 2.575, 6.768], [8.863, 9.401, 4.757], [1.512, 0.992, 0.711], [9.745, 2.798, 0.558], [7.742, 1.967, 2.314], [2.73, 9.224, 7.064], [7.229, 3.808, 10.1], [6.325, 8.364, 5.104], [5.363, 10.315, 7.098], [8.923, 9.808, 2.204], [1.842, 6.808, 6.833], [0.006, 5.473, 5.197], [0.274, 5.05, 10.423], [4.078, 0.587, 1.298], [7.623, 8.579, 10.627], [1.654, 6.077, 2.239], [1.873, 10.358, 3.117], [0.569, 7.924, 3.915], [6.723, 0.467, 4.276], [0.784, 2.681, 9.009], [2.318, 3.494, 0.62], [4.645, 7.496, 7.729], [7.929, 4.143, 4.26], [8.186, 6.158, 6.873], [7.438, 8.343, 7.85], [2.982, 5.176, 4.451], [0.818, 8.676, 1.189], [4.716, 5.389, 2.325], [5.688, 6.564, 10.311], [7.347, 5.034, 1.611], [8.669, 3.413, 7.813], [2.633, 6.273, 9.939], [2.906, 4.467, 7.594], [3.951, 10.556, 4.84], [3.748, 2.149, 6.287], [5.179, 2.883, 1.3], [6.229, 10.043, 1.958], [5.332, 1.89, 9.023], [10.29, 1.373, 2.768], [3.756, 8.193, 1.627], [5.95, 4.851, 7.84], [0.126, 0.716, 7.653], [2.355, 2.516, 3.262], [10.126, 8.243, 6.74], [3.251, 7.938, 4.701], [2.456, 9.487, 9.766], [9.907, 10.452, 10.25], [9.71, 6.582, 1.4], [2.919, 1.332, 9.024], [5.804, 5.474, 5.008], [10.295, 4.082, 2.799], [8.522, 6.125, 9.413], [8.496, 6.852, 3.914], [5.293, 9.49, 9.79], [7.409, 0.928, 10.342], [9.283, 1.904, 5.588], [5.155, 2.421, 3.972], [0.511, 7.574, 9.191], [7.933, 0.505, 7.81], [4.148, 4.004, 9.749], [6.417, 7.605, 2.522], [0.373, 4.827, 7.695], [0.796, 10.397, 5.334]], "Sn": [[10.444, 2.719, 7.207], [9.056, 2.656, 3.757], [3.341, 6.715, 3.117], [2.496, 9.86, 1.321], [5.808, 1.298, 2.477], [8.96, 0.936, 1.041], [7.324, 2.264, 8.751], [3.795, 2.116, 0.033], [2.257, 1.079, 4.7], [9.916, 6.553, 7.93], [5.628, 4.691, 0.493], [0.912, 2.719, 1.812], [2.658, 7.741, 8.507], [8.925, 4.747, 0.288], [1.007, 0.597, 9.423], [1.724, 4.898, 5.971], [5.394, 1.153, 5.626], [1.862, 4.354, 9.374], [4.551, 3.34, 7.741], [7.183, 9.842, 9.132], [4.598, 8.741, 6.027], [5.709, 8.377, 0.81], [10.344, 6.153, 3.373], [0.983, 6.828, 0.469], [7.295, 9.258, 3.514], [1.327, 8.425, 5.683], [6.845, 5.796, 3.406], [6.586, 6.641, 8.44]], "Zn": [[8.216, 7.746, 5.747], [3.933, 3.779, 3.559], [4.092, 10.513, 8.571], [9.412, 8.608, 0.708], [10.599, 9.772, 3.346]]}}, "structure_relaxed_by_dft": {"cubic_cell_side_angstrom": 10.626, "positions_angstrom": {"In": [[9.396, 10.484, 6.369], [7.259, 4.4, 6.18]], "O": [[1.231, 2.871, 5.775], [6.333, 2.574, 6.764], [8.865, 9.397, 4.753], [1.508, 0.99, 0.719], [9.735, 2.802, 0.56], [7.733, 1.966, 2.31], [2.738, 9.231, 7.075], [7.228, 3.816, 10.094], [6.323, 8.365, 5.095], [5.377, 10.309, 7.111], [8.911, 9.803, 2.193], [1.855, 6.811, 6.836], [0.017, 5.484, 5.2], [0.274, 5.044, 10.425], [4.075, 0.594, 1.303], [7.609, 8.587, 10.592], [1.653, 6.075, 2.239], [1.885, 10.344, 3.127], [0.574, 7.923, 3.915], [6.742, 0.476, 4.281], [0.772, 2.683, 9.012], [2.319, 3.487, 0.621], [4.644, 7.482, 7.723], [7.909, 4.13, 4.25], [8.187, 6.146, 6.87], [7.426, 8.335, 7.835], [2.981, 5.181, 4.451], [0.821, 8.674, 1.196], [4.706, 5.38, 2.319], [5.688, 6.563, 10.312], [7.347, 5.035, 1.612], [8.673, 3.412, 7.821], [2.632, 6.27, 9.937], [2.902, 4.456, 7.599], [3.969, 10.546, 4.843], [3.748, 2.133, 6.296], [5.195, 2.881, 1.301], [6.219, 10.041, 1.962], [5.332, 1.888, 9.023], [10.287, 1.364, 2.769], [3.757, 8.186, 1.624], [5.94, 4.847, 7.831], [0.119, 0.717, 7.657], [2.356, 2.515, 3.265], [10.134, 8.245, 6.75], [3.253, 7.943, 4.698], [2.455, 9.486, 9.767], [9.909, 10.458, 10.246], [9.701, 6.58, 1.398], [2.914, 1.345, 9.022], [5.798, 5.485, 5.009], [10.297, 4.075, 2.813], [8.518, 6.126, 9.415], [8.501, 6.847, 3.917], [5.266, 9.486, 9.782], [7.401, 0.924, 10.334], [9.286, 1.91, 5.585], [5.142, 2.412, 3.974], [0.508, 7.571, 9.196], [7.934, 0.514, 7.798], [4.153, 4.01, 9.752], [6.422, 7.605, 2.519], [0.37, 4.831, 7.697], [0.814, 10.397, 5.347]], "Sn": [[10.442, 2.719, 7.202], [9.049, 2.65, 3.752], [3.342, 6.716, 3.115], [2.497, 9.858, 1.326], [5.803, 1.299, 2.475], [8.951, 0.935, 1.035], [7.324, 2.268, 8.753], [3.805, 2.119, 0.032], [2.27, 1.075, 4.698], [9.911, 6.551, 7.929], [5.628, 4.69, 0.497], [0.912, 2.716, 1.817], [2.663, 7.734, 8.51], [8.922, 4.753, 0.29], [1.006, 0.604, 9.424], [1.731, 4.896, 5.974], [5.406, 1.149, 5.631], [1.858, 4.35, 9.378], [4.547, 3.334, 7.742], [7.14, 9.848, 9.095], [4.602, 8.736, 6.028], [5.71, 8.379, 0.806], [10.346, 6.154, 3.372], [0.98, 6.827, 0.471], [7.298, 9.261, 3.513], [1.329, 8.424, 5.682], [6.848, 5.801, 3.407], [6.587, 6.632, 8.442]], "Zn": [[8.215, 7.746, 5.754], [3.936, 3.786, 3.55], [4.05, 10.495, 8.551], [9.406, 8.612, 0.677], [10.596, 9.767, 3.325]]}}, "run_times": ["r²SCAN response to a field in our DFT code, 4 runs (99 to 101 atoms): 28 to 31 s each on one H100."]}